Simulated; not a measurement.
{"reaction": "BMe2(OMe) → BMe(OMe) + Me", "what": "Loss of Me from methoxydimethylborane as a radical, in the gas", "ligands": {"Me": "methyl", "OMe": "methoxo"}, "about": "Each species is calculated as one uncharged molecule in vacuum, in its lowest form found, whatever its form in a real solid, liquid or vapour. Molecules are chosen to fill series, and some have never been made.", "series": ["Loss of Me from MMe2(OMe) as a radical, in the gas", "Loss of X from B(OMe)X2 as a radical, in the gas", "Loss of Me from BMe2Z as a radical, in the gas", "Loss of Me from BMeₙ(OMe)₃₋ₙ as a radical, in the gas"], "method": {"program": "The DFT code, in Gaussian basis sets, with all electrons and scalar relativity (X2C).", "structures": "Shapes, conformers and spins were searched with the learned potential OrbMol-v2. The lowest few of each spin were then relaxed in PBE0-D3(BJ), which also gave the harmonic vibrations. That used x2c-TZVPPall on C and H, and the energies' basis on other atoms.", "energies": "Single points on those structures, each with a search for lower electronic states, in x2c-TZVPPall (quadruple zeta from K on) with added diffuse functions, and with no counterpoise correction. Open shells are unrestricted, and so is a singlet where that lowers it. Each species has the spin that is lowest in ωB97M-V, which is the main method. ωB97M(2) is a double hybrid.", "CCSD(T)": "On restricted Hartree–Fock orbitals, in x2c-TZVPPall, plus MP2's change on going to x2c-QZVPPall with added diffuse functions. Hf to Hg instead have cc-pwCVTZ-PP and cc-pwCVQZ-PP, with core potentials. The valence is correlated, with any shells just under it, and the rest is frozen. It isn't extrapolated to a complete basis.", "thermal_terms": "An ideal gas at 1 bar, of rigid rotors with PBE0-D3(BJ)'s unscaled harmonic vibrations. The entropy of modes under about 100 cm⁻¹ is damped by Grimme's formula. Only one conformer counts, so entropies and free energies of floppy molecules are rough. All the methods share these terms, and the spin–orbit shift.", "charges_and_bond_orders": "Intrinsic charges and spin populations come from the DFT code's own form of intrinsic atomic orbitals, and bond orders are Wiberg–Mayer indices in similar orbitals.", "spin_orbit_coupling": "Only degenerate radicals' first-order lowering is counted, from their PBE0 orbitals, or for a free atom from the DFT code's built-in PBE atom."}, "check_against_measurements": "This reaction counts as unchecked, as the check had too few cases like it. On 36 measured main-group bond enthalpies (nearly all to H, halogens or alkyls, and none of them to Ga or In), ωB97M-V is off by a mean of 10 kJ/mol (3.1%), and passes the marks that were set beforehand.", "check_of_the_search": "Of 139 random reactions that were searched again, with 2.5 times the effort and other random starts, 0 of 263 species and 2 of 32 saddles came out over 4 kJ/mol lower. The largest fall in a barrier was 41 kJ/mol (13%). The reaction enthalpies moved by a mean of 0.1 kJ/mol (0.04%). That leaves out 1 whose repeat hadn't ended.", "products_less_reactants": {"enthalpy_at_298_K_kJ_per_mol": {"ωB97M-V": 437.0, "PBE0-D3(BJ)": 417.2, "r²SCAN-D4": 397.4, "ωB97M(2)": 433.6, "CCSD(T)": 425.3}, "agreement": "The 5 values agree on its sign. They span 40 kJ/mol, or 9% of ωB97M-V's.", "its_parts_kJ_per_mol": {"ωB97M-V electronic energy": 454.5, "spin–orbit shift": 0.0, "PBE0-D3(BJ) zero-point energy": -23.6, "heating to 298 K": 6.1}, "PBE0-D3(BJ)_entropy_at_298_K_J_per_mol_K": 163, "ωB97M-V_Gibbs_energy_at_1_bar_kJ_per_mol": {"298 K": 388, "500 K": 354, "700 K": 321}, "D3(BJ)_dispersion's_part_of_PBE0's_value_kJ_per_mol": 6.7}, "the_broken_bond_in_PBE0-D3(BJ)": {"ligand": "Me", "distances_Å": {"B–C": 1.576}, "bond_order": 1.0, "relaxed_force_constant_N_per_m": 359, "ligand's_intrinsic_charge_e": -0.16, "ligand's_Bader_charge_e": -0.67, "electronic_energy_to_part_the_unrelaxed_fragments_kJ_per_mol": 483, "their_relaxation_afterwards_kJ_per_mol": {"the rest": -8, "the ligand": -40}}, "ceilings_on_the_rate": {"method": "A rough ceiling, as no path was searched: the equilibrium constant, times the rate at which the two products would rejoin if every collision of hard spheres 5 Å across did so, and at most kT/h. A barrier to rejoining, a change of spin or the need to line up makes the real rate lower, perhaps by powers of ten. It's the forward rate alone, in the high-pressure limit, so a small molecule at a reactor's pressure can be far slower, and a surface far faster. The rates aren't checked against measurements, and an error of 10 kJ/mol changes one 8-fold at 300 °C. The methods share their entropies, whose error can be tenfold too, and isn't in the spread.", "200 °C": {"log10_of_the_rate_per_s": {"ωB97M-V": -29.6, "PBE0-D3(BJ)": -27.4, "r²SCAN-D4": -25.2, "ωB97M(2)": -29.2, "CCSD(T)": -28.3}, "spread_across_methods_in_powers_of_ten": 4.4, "in_ωB97M-V": {"set_by": "the products' parting", "ΔH_kJ_per_mol": 438, "log10_of_the_prefactor_of_exp(−ΔH/RT)_per_s": 18.8}}, "300 °C": {"log10_of_the_rate_per_s": {"ωB97M-V": -21.2, "PBE0-D3(BJ)": -19.4, "r²SCAN-D4": -17.6, "ωB97M(2)": -20.9, "CCSD(T)": -20.1}, "spread_across_methods_in_powers_of_ten": 3.6, "in_ωB97M-V": {"set_by": "the products' parting", "ΔH_kJ_per_mol": 438, "log10_of_the_prefactor_of_exp(−ΔH/RT)_per_s": 18.7}}, "400 °C": {"log10_of_the_rate_per_s": {"ωB97M-V": -15.3, "PBE0-D3(BJ)": -13.7, "r²SCAN-D4": -12.2, "ωB97M(2)": -15.0, "CCSD(T)": -14.4}, "spread_across_methods_in_powers_of_ten": 3.1, "in_ωB97M-V": {"set_by": "the products' parting", "ΔH_kJ_per_mol": 437, "log10_of_the_prefactor_of_exp(−ΔH/RT)_per_s": 18.7}}}, "species": [{"species": "BMe2(OMe)", "name": "methoxydimethylborane", "formula": "C3H9BO", "spin": "singlet", "starts_relaxed": {"by the learned potential": 24, "by DFT, until clearly higher": 1}, "in_PBE0-D3(BJ)": {"bonds_to_the_centre": [{"ligand": "Me", "count": 2, "distances_Å": {"B–C": 1.568}, "bond_order": 1.01, "relaxed_force_constant_N_per_m": 376, "ligand's_intrinsic_charge_e": -0.15}, {"ligand": "OMe", "count": 1, "distances_Å": {"B–O": 1.361}, "bond_order": 1.2, "relaxed_force_constant_N_per_m": 617, "ligand's_intrinsic_charge_e": -0.18}], "angles_degrees": {"C–B–C": [123], "C–B–O": [116, 121]}, "centre's_charge_e": {"intrinsic": 0.49, "Bader": 2.12}, "dipole_moment_D": 1.32, "highest_filled_level_eV": -8.1, "orbital_gap_eV": 7.89, "zero_point_energy_kJ_per_mol": 315.4, "entropy_at_298_K_J_per_mol_K": 347, "strongest_harmonic_infrared_bands_[cm⁻¹,km/mol]": [[1164, 56], [1341, 157], [1377, 326], [1503, 80], [3136, 69]], "atoms_Å": "B 0.000 0.000 0.000; C 0.971 -0.679 1.028; H 1.797 -0.005 1.275; H 0.452 -0.862 1.974; H 1.385 -1.622 0.671; C -0.702 1.382 0.281; H -0.399 2.131 -0.460; H -0.472 1.782 1.268; H -1.791 1.305 0.194; C -1.062 -0.172 -2.174; O -0.210 -0.669 -1.166; H -1.023 -0.864 -3.015; H -2.095 -0.103 -1.823; H -0.743 0.816 -2.516"}}, {"species": "BMe(OMe)", "name": "methoxo(methyl)boron", "formula": "C2H6BO", "spin": "doublet", "⟨S²⟩_in_ωB97M-V": 0.752, "starts_relaxed": {"by the learned potential": 24, "by DFT, until clearly higher": 1}, "in_PBE0-D3(BJ)": {"bonds_to_the_centre": [{"ligand": "Me", "count": 1, "distances_Å": {"B–C": 1.557}, "bond_order": 1.06, "relaxed_force_constant_N_per_m": 370, "ligand's_intrinsic_charge_e": -0.13}, {"ligand": "OMe", "count": 1, "distances_Å": {"B–O": 1.331}, "bond_order": 1.32, "relaxed_force_constant_N_per_m": 694, "ligand's_intrinsic_charge_e": -0.15}], "angles_degrees": {"C–B–O": [124]}, "centre's_charge_e": {"intrinsic": 0.28, "Bader": 1.47}, "centre's_intrinsic_spin_population": 0.89, "dipole_moment_D": 0.93, "highest_filled_level_eV": -5.1, "orbital_gap_eV": 4.15, "zero_point_energy_kJ_per_mol": 213.6, "entropy_at_298_K_J_per_mol_K": 315, "strongest_harmonic_infrared_bands_[cm⁻¹,km/mol]": [[994, 54], [1397, 281], [1519, 125], [3047, 54], [3136, 34]], "atoms_Å": "B 0.000 0.000 0.000; C 0.497 -0.539 -1.373; H 0.107 -1.538 -1.594; H 1.590 -0.575 -1.391; H 0.204 0.142 -2.176; C -1.250 -0.171 2.065; O -0.804 -0.676 0.818; H -0.922 -0.850 2.853; H -0.851 0.828 2.248; H -2.340 -0.137 2.056"}}, {"species": "Me", "name": "methyl radical", "formula": "CH3", "smiles": "[CH3]", "spin": "doublet", "⟨S²⟩_in_ωB97M-V": 0.753}], "run_times": ["search over shapes, conformers and spins, with the learned potential OrbMol-v2, 3 runs (4 to 14 atoms): 14 to 51 s each on 4 vCPUs (AMD EPYC).", "PBE0-D3(BJ) relaxations and vibrations, in the DFT code, 3 runs (4 to 14 atoms): 14 to 72 s each on 4 vCPUs (AMD EPYC, Intel Xeon).", "single points in four functionals, with PBE0's charges and bond orders, in the DFT code, 3 runs (4 to 14 atoms): 15 to 70 s each on 4 vCPUs (AMD EPYC).", "CCSD(T) in a triple-zeta basis, and MP2 in a quadruple-zeta one, in the DFT code (14 atoms): 49 s on 16 vCPUs (AMD EPYC).", "CCSD(T) in a triple-zeta basis, and MP2 in a quadruple-zeta one, in the DFT code (10 atoms): 95 s on 8 vCPUs (AMD EPYC).", "CCSD(T) in a triple-zeta basis, and MP2 in a quadruple-zeta one, in the DFT code (4 atoms): 4 s on 4 vCPUs (AMD EPYC).", "PBE0-D3(BJ) single points of the two unrelaxed fragments, in the DFT code (10 atoms): 6 s on 4 vCPUs (AMD EPYC)."]}